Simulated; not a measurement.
{"material": "amorphous Ge₁₇Se₅₅S₂₈", "nominal_atomic_percent": {"Ge": 17.0, "S": 28.0, "Se": 55.0}, "how_its_cells_were_made": "A learned potential (a NEP) cooled 6 melts of about 100 atoms (starting temperature 1200 K) at 0.7 K/ps, under 0.3 GPa, and another, PET-MAD, annealed them. VASP, in r²SCAN+rVV10 without spin, then relaxed each glass's atoms and volume at 0 K. The melts were cooled under a load, which was chosen to bring six trial glasses near their measured densities. So fast a quench leaves more disorder than a real glass has, and the composition may really crystallise or unmix.", "cell": "Number 2 of 6. One cell's values scatter about the glass's.", "atoms_in_the_cell": {"Ge": 17, "S": 28, "Se": 55}, "structure": {"method": "A learned potential's quench, last relaxed in r²SCAN+rVV10 by our DFT code.", "cubic_cell_side_angstrom": 14.3, "positions_angstrom": {"Ge": [[11.68, 10.72, 5.18], [3.09, 9.31, 0.75], [11.32, 9.18, 10.62], [11.46, 2.39, 0.05], [2.26, 6.06, 10.22], [3.52, 2.79, 10.57], [5.42, 8.36, 6.42], [3.78, 1.85, 14.26], [6.47, 10.64, 2.01], [9.8, 10.62, 2.42], [0.34, 8.43, 1.63], [5.92, 2.83, 1.89], [13.15, 14.01, 12.93], [12.33, 10.58, 14.04], [13.5, 7.24, 10.2], [5.58, 6.7, 9.33], [0.28, 12.32, 5.61]], "S": [[4.63, 6.35, 5.86], [6.55, 4.95, 2.27], [5.0, 8.72, 8.6], [5.65, 14.09, 5.59], [10.7, 9.19, 3.85], [10.92, 14.16, 12.49], [11.22, 11.84, 1.23], [8.27, 9.47, 1.32], [6.02, 2.02, 14.09], [10.08, 0.62, 14.21], [12.81, 5.06, 1.59], [13.5, 9.48, 10.26], [14.3, 0.29, 11.07], [9.88, 9.94, 9.08], [0.67, 6.53, 11.73], [1.41, 10.39, 1.73], [6.27, 12.34, 11.34], [7.04, 2.27, 9.27], [3.75, 0.76, 9.58], [9.6, 1.18, 5.5], [4.16, 9.95, 5.38], [12.82, 8.49, 0.27], [2.92, 14.1, 13.93], [2.2, 0.69, 8.28], [6.88, 11.45, 4.05], [10.31, 6.77, 7.03], [0.46, 10.57, 7.01], [11.36, 6.94, 10.72]], "Se": [[8.5, 2.83, 4.58], [13.2, 1.31, 5.1], [7.92, 8.22, 11.42], [10.57, 10.41, 12.48], [4.32, 6.41, 11.35], [11.13, 3.68, 2.03], [6.28, 12.57, 0.63], [13.87, 7.89, 3.81], [12.86, 9.4, 6.75], [5.2, 5.07, 7.64], [11.15, 3.93, 12.55], [7.91, 6.68, 9.65], [2.37, 11.83, 10.26], [12.09, 2.29, 9.35], [7.37, 11.53, 13.08], [8.31, 1.14, 10.69], [13.62, 1.39, 0.23], [0.43, 4.14, 2.17], [11.26, 4.85, 6.75], [10.91, 11.86, 8.54], [0.18, 12.69, 9.97], [5.77, 5.74, 0.38], [7.43, 1.39, 2.98], [7.92, 13.19, 10.15], [8.77, 12.48, 3.51], [1.94, 7.54, 8.39], [8.49, 6.44, 5.67], [5.62, 12.69, 7.3], [3.58, 2.58, 2.2], [13.61, 14.13, 6.89], [10.05, 12.04, 6.38], [1.46, 6.76, 4.59], [2.11, 7.15, 0.68], [10.3, 3.45, 8.48], [5.03, 1.79, 6.38], [1.42, 14.0, 2.79], [4.89, 8.91, 2.25], [8.9, 6.92, 13.15], [7.5, 5.1, 13.23], [2.37, 13.03, 4.75], [3.7, 11.33, 7.07], [7.62, 8.6, 5.48], [14.18, 11.95, 13.53], [2.76, 1.97, 6.43], [14.15, 6.44, 8.06], [3.29, 13.11, 1.54], [0.68, 4.53, 4.47], [11.21, 0.53, 4.13], [4.07, 10.12, 13.05], [12.96, 3.65, 11.09], [5.8, 3.65, 10.47], [1.85, 3.9, 9.32], [2.43, 9.78, 11.4], [2.52, 3.12, 12.71], [13.2, 11.88, 3.77]]}}, "density": {"method": "The volume that VASP's r²SCAN+rVV10 gave after the learned potential's quench.", "known_error": "It was about 4% under the measured density in 32 chalcogenide glasses and films.", "g_per_cm3": 3.68}, "thermal_conductivity": {"method": "Calculated by the harmonic theory of Allen and Feldman, in r²SCAN+rVV10 without spin, by our plane-wave PAW DFT code. That relaxed the cell's atoms again at its volume, to 0.003 eV/Å, and found its force constants by perturbation theory, at 300 eV and Γ. They were interpolated to 4×4×4 wavevectors, with the long-ranged forces of the Born charges. A mode's diffusivity sums its couplings to the others by the heat flux, and we gave that sum's delta function a Gaussian's standard deviation of 0.46 meV, which is four spacings of the lower half of the modes. The modes have Bose–Einstein statistics, and the structure is frozen at every temperature. Anharmonicity, the long free paths of sound waves, any electrons' heat and a film's interfaces are left out.", "known_error": "It usually reads low, and it failed its check on changes. For about 35 chalcogenide glasses and films at room temperature, it gave a median of about 0.75 of the measured value, and 0.6 to 1.15 for eight in ten. Most bulk selenides read about 0.7, as did Ge₂Sb₂Te₅, the best-measured film, while one laboratory's films and two Te-rich glasses mostly read high. It followed the changes among bulk Ge–Ga–Se glasses, but among like tellurides it did worse than assuming none. Other temperatures are unchecked, and many such glasses soften or crystallise below 600 K.", "at_300_k_w_per_m_k": 0.14, "along_x_y_and_z_at_300_k_w_per_m_k": [0.144, 0.142, 0.135], "by_temperature_w_per_m_k": {"100 K": 0.128, "150 K": 0.135, "200 K": 0.138, "250 K": 0.139, "300 K": 0.14, "400 K": 0.141, "500 K": 0.142, "600 K": 0.142}}, "dielectric_response": {"method": "Perturbation theory in r²SCAN+rVV10 by our DFT code, on one shifted k-point, with the ions' part from the harmonic modes at Γ. One soft mode can dominate that part in a cell.", "known_error": "These weren't checked against measurements, and defect levels in a quenched cell's gap can inflate them. In 99 chalcogenide cells the electronic constant was a median 6% above that of a method in VASP, and the static one 9%.", "electronic_dielectric_constant": 5.87, "static_dielectric_constant": 7.28, "mean_born_charges_e": {"Ge": 2.47, "S": -0.9, "Se": -0.31}}, "run_times": ["r²SCAN+rVV10 relaxation, perturbation theory with a field and Allen–Feldman sums in our DFT code (100 atoms): 874 s on 16 vCPUs (AMD EPYC)."]}